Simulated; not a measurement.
{"formula": "TaFe2Pt8", "space_group": "C2/m", "property": "Bader charges", "method": {"name": "r²SCAN, with Bader's analysis of the density", "program": "our DFT code", "known_error": "In our tests on over 100 crystals, our DFT code's and VASP's mean charges of an element differed by 0.01 e in the median, and by about 0.3 e at most, in perchlorates, where our DFT code's match a calculation with all the electrons."}, "notes": ["Sites are numbered by element in the order of the structure's list, and are given only where an element's atoms differ by 0.05 e or more.", "A Bader charge is not an oxidation state: in a salt it's usually smaller, and in an alloy it also counts how the atoms share the space.", "Our own script averages the atoms' charges, and gives any maximum of the density on a bond between two like atoms of a non-metal or metalloid to those atoms.", "Electrons between the atoms, as in an electride, count as an atom's unless the density has a maximum there.", "The values leave out spin–orbit coupling.", "The remaining notes are on the crystal's structure and ground state.", "r²SCAN puts the magnetic metals Cr, Fe and Co too low in energy beside many of their compounds, so one that has been made can seem unstable, most of all where that element is among its competing phases.", "r²SCAN can give a metal moments that are too large, or that the real one lacks, and can choose the wrong order."], "structure": {"cell": {"a": 14.027, "b": 3.944, "c": 6.267, "beta": 107.53}, "sites": [["Ta", "2a", 0, 0, 0], ["Fe", "4i", 0.2795, 0, 0.3552], ["Pt", "4i", 0.104, 0, 0.4525], ["Pt", "4i", 0.1817, 0, 0.9184], ["Pt", "4i", 0.3603, 0, 0.812], ["Pt", "4i", 0.4564, 0, 0.2732]], "relaxed_in": "r²SCAN", "starting_structure": "a calculated one from the Alexandria database"}, "values": {"mean_charges_e": {"Ta": 1.87, "Fe": 0.95, "Pt": -0.47}, "charges_of_unlike_sites_e": {"Pt1": -0.51, "Pt2": -0.43, "Pt3": -0.52, "Pt4": -0.42}, "mean_basin_volumes_Å3": {"Ta": 11.5, "Fe": 9.8, "Pt": 16.8}}, "ground_state": {"method": "r²SCAN", "program": "our DFT code", "energy_above_hull_meV_per_atom": 47, "magnetic_order": "ferromagnetic"}, "run_times": {"this_property": ["Our DFT code, r²SCAN single point with Bader charges (11 atoms, 640 k-points, spin-polarised): 85 s on 16 vCPUs (AMD EPYC)."]}}